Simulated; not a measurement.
{"formula": "TlAgRhF6", "space_group": "P312", "property": "orbital make-up of the electronic states", "method": {"name": "r²SCAN, with Löwdin's projections of the states", "program": "our DFT code", "known_error": "In our tests on 61 crystals, our DFT code and VASP agreed within 0.05 eV on a centre and 1 point on a share nine times in ten, but another choice of orbitals often changes a share by 10 to 60% of itself, and typically moves a centre by 0.1 eV, or by 0.3 for an early metal's d and 0.7 for a metal's p."}, "notes": ["Our DFT code projects the states on free atoms' orbitals, made orthogonal by Löwdin's method, and our own script averages over energy, so counts and shares are approximate.", "A shell's centre is the mean energy of the middle 80% of its filled states, over all its element's atoms, and its marks are the means around their 10% and 90% points. Its count includes its share of the bonds, so a formally empty shell has one too.", "What a shell has below the lowest energy that is counted, as in the 2s bands of N, O and F, is left out, so its count can be short.", "Energies are from the valence-band top, and states are counted down to −12 eV, or −17 for Tl 6s. A shell may have gaps between its marks, so its centre is a mean and needn't be a level. Weight in a distant band can pull a mark far out, and the centre too.", "The shares of the highest filled and the lowest empty state are means over any states that are degenerate with them. Those within 0.3 eV can differ, since a flatter band nearby can outweigh that state.", "The rest of the states lies in shells that aren't named, such as most elements' outer s, or in no orbital, as between the atoms. Most metals' empty p shells aren't projected on, so their neighbours' counts and shares take in part of that weight.", "These states are calculated without spin–orbit coupling, which would split Tl 6p.", "The remaining notes are on the crystal's structure and ground state.", "The ground state's two gaps alone don't show whether spin–orbit coupling has inverted the bands.", "The magnetic orders were compared without spin–orbit coupling, which is strong on Rh, and can change which is lowest.", "r²SCAN can choose the wrong magnetic order, or give one to a crystal that really has none."], "caution": "The crystal's structure or ground state is in some doubt; see the notes after the results.", "structure": {"cell": {"a": 5.935, "c": 5.302}, "sites": [["Tl", "1a", 0, 0, 0], ["Ag", "1d", "1/3", "2/3", 0.5], ["Rh", "1f", "2/3", "1/3", 0.5], ["F", "6l", 0.3999, 0.0576, 0.7014]], "relaxed_in": "r²SCAN", "starting_structure": "a calculated one from the Alexandria database"}, "values": {"filled_shells": {"Tl 6s": {"electrons_per_atom": 1.9, "centre_eV": -2.38, "lower_mark_eV": -5.6, "upper_mark_eV": -1.0}, "Tl 6p": {"electrons_per_atom": 0.3, "centre_eV": -4.14, "lower_mark_eV": -6.2, "upper_mark_eV": -0.8}, "Ag 4d": {"electrons_per_atom": 9.8, "centre_eV": -1.2, "lower_mark_eV": -3.0, "upper_mark_eV": -0.4}, "Rh 4d": {"electrons_per_atom": 6.8, "centre_eV": -2.92, "lower_mark_eV": -6.4, "upper_mark_eV": -0.1}, "F 2p": {"electrons_per_atom": 5.6, "centre_eV": -4.12, "lower_mark_eV": -5.9, "upper_mark_eV": -2.0}}, "shares_within_0.3_eV_of_the_valence_band_top_percent": {"Rh 4d": 48, "F 2p": 30, "Ag 4d": 18, "Tl 6s": 1, "Tl 6p": 1, "the rest": 2}, "shares_within_0.3_eV_of_the_conduction_band_bottom_percent": {"Rh 4d": 49, "F 2p": 32, "Ag 4d": 12, "Tl 6s": 4, "the rest": 1}, "shares_of_the_highest_filled_state_percent": {"Rh 4d": 40, "F 2p": 31, "Ag 4d": 22, "Tl 6s": 5, "Tl 6p": 1, "the rest": 1}, "shares_of_the_lowest_empty_state_percent": {"Rh 4d": 48, "F 2p": 32, "Ag 4d": 15, "Tl 6s": 4, "the rest": 1}}, "ground_state": {"method": "r²SCAN", "program": "our DFT code", "energy_above_hull_meV_per_atom": 55, "magnetic_order": "antiferromagnetic"}, "notes_on_the_results": {"notes": ["The remaining notes are on the crystal's structure and ground state.", "In its magnetic order, a distortion shifts atoms by up to 0.03 Å, which is averaged out in the structure that is given.", "Without a U, the gap in r²SCAN of a compound with moments on an open d shell can be several times too narrow."]}, "run_times": {"this_property": ["Our DFT code, r²SCAN single point with density of states (18 atoms, 90 k-points, 660-point k-mesh for the density of states, spin-polarised): 8.3 min on 16 vCPUs (Intel Xeon)."]}}